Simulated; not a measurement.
{"material": "amorphous Zn₂₈In₂₅Sn₂₅Hf₂₂ oxide", "family": "amorphous oxide semiconductors", "design": {"base": "Sn", "second": "Hf", "second_percent": 22, "third": "Zn", "third_percent": 28, "fourth": "In", "fourth_percent": 25}, "nominal_atomic_percent": {"Hf": 8.48, "In": 9.63, "O": 61.46, "Sn": 9.63, "Zn": 10.79}, "method": "The learned potential PET-MAD-S 1.6 cooled 6 melts of about 102 atoms (starting temperature 3600 to 4400 K) at 79 to 97 K/ps, with its pressure corrected to DFT's, to 45% of their starting temperature, and then to 300 K in a few ps. r²SCAN+rVV10 then relaxed each glass's atoms and volume at 0 K. Springs kept the hot anions from pairing. So fast a quench leaves more disorder than a real glass has, and the composition may really crystallise or unmix. VASP then calculated the cells in r²SCAN+rVV10 at one k-point, without spin. A cell counts as relaxed if no force is over 0.15 eV/Å. A learned potential proposes how the ions follow a strain or a field, and directions in which it slides are pinned. That can leave one cell's modulus a fifth too high. The moduli are Voigt's averages, an upper bound. Neighbours are counted within 1.32 times the cation's usual distance to its three nearest anions, and their means are over the cations. The mean bond length averages each kind of bond's median. The formation energy is from the elements' crystals and molecules, whose runs had their own cutoff and k-meshes, with no correction. The electrons' responses are plain r²SCAN's. ε∞ is from our DFT code, by perturbation theory on a 3×3×3 mesh, with the cells as VASP had relaxed them. The ions' part of κ is VASP's, with Born charges from a finite field at one k-point. The spectrum is VASP's, of independent electrons on a 3×3×3 mesh, with the empty bands raised by HSE06's shift. Tauc's line is fitted where α is 30,000 to 200,000 per cm, and no gap is given where it ends well below the cells' lowest transitions. The index is at 633 nm, from our DFT code's ε∞, with that spectrum's dispersion.", "check_against_measurements": {"summary": "Against measurements on dense films and bulk glasses of oxides and oxynitrides, this method's mean error, and its root-mean-square error in a change, were: density 1% low and 5% (45 cases); Young's modulus 18% low and 21% (29 cases); index 1% high and 3% (34 cases); dielectric constant κ 3% low and 37% (76 cases); Tauc gap 13% low and 23% (31 cases, and 1 with no value). Over amorphous materials of all sorts, they were 1% high and 2% for 50 bond lengths, and 1% high and 13% for 53 coordination numbers. No formation energy or thermal conductivity was compared. Those cases had ε∞ from VASP's finite field at one k-point, so the index and κ with our DFT code's ε∞ haven't been compared with measurements.", "properties": {"density": {"bar": "met", "least_change_taken_as_resolved": "12%"}, "Young's modulus": {"bar": "missed, with an error in a change of 21% (23% among films), against a bar of 11% and 64% for predicting no change", "least_change_taken_as_resolved": "26%"}, "refractive index": {"bar": "missed, with an error in a change of 4.1% among films, against a bar of 3.5% and 19% for predicting no change", "least_change_taken_as_resolved": "7%"}, "dielectric constant κ": {"bar": "missed, with an error in a change of 37% (45% among films), against a bar of 15% and 90% for predicting no change", "least_change_taken_as_resolved": "57%"}, "mean bond length": {"bar": "missed, with an error in a change of 2.7% among films, against a bar of 2% and 22% for predicting no change", "least_change_taken_as_resolved": "4%"}, "mean coordination number": {"bar": "missed, with an error in a change of 13% (15% among films), against a bar of 10% and 69% for predicting no change", "least_change_taken_as_resolved": "17%"}}}, "density_g_per_cm3": {"mean": 7.22, "standard_error": 0.037, "cells": 6}, "youngs_modulus_gpa": {"mean": 115.866, "standard_error": 5.111, "cells": 6}, "refractive_index": {"mean": 2.099, "standard_error": 0.007, "cells": 4}, "static_dielectric_constant": {"mean": 16.556, "standard_error": 0.624, "cells": 4}, "mean_coordination": {"mean": 5.544, "standard_error": 0.041, "cells": 6}, "mean_bond_length_angstrom": {"mean": 2.091, "standard_error": 0.004, "cells": 6}, "formation_energy_ev_per_atom": {"mean": -2.214, "standard_error": 0.008, "cells": 6}, "reuss_lower_bound_on_youngs_modulus_gpa": 104.074, "neighbours": {"Hf": {"O": {"number": 6.038, "median_distance_angstrom": 2.1}}, "In": {"O": {"number": 5.75, "median_distance_angstrom": 2.166}}, "O": {"Hf": {"number": 0.831, "median_distance_angstrom": 2.1}, "In": {"number": 0.913, "median_distance_angstrom": 2.166}, "Sn": {"number": 0.918, "median_distance_angstrom": 2.066}, "Zn": {"number": 0.815, "median_distance_angstrom": 2.025}}, "Sn": {"O": {"number": 5.881, "median_distance_angstrom": 2.066}}, "Zn": {"O": {"number": 4.667, "median_distance_angstrom": 2.025}}}, "notes_on_the_results": {"remarks": ["HSE06's highest filled and lowest empty levels at Γ, which may be a defect's, lie 2.75, 2.97, 3.22, 3.03 eV apart in the cells. It puts the six levels on each side of the gap 1.17 eV further apart, on average, than r²SCAN does.", "No Tauc gap is given, since the fitted line ends below the cells' lowest transitions.", "The cells' own indices are 2.100, 2.095, 2.083, 2.117, and those cells' mean density is 7.177 g/cm³."]}, "run_times": ["r²SCAN response to a field in our DFT code, 4 runs (101 to 104 atoms): 33 to 38 s each on one H100."]}